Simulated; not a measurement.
{"formula": "Y2MoO5", "space_group": "Pnma", "property": "lattice thermal conductivity", "of": {"temperature_K": 300}, "method": {"name": "the phonons' Boltzmann equation with three-phonon, four-phonon and isotope scattering but none by spins, and wave-like tunnelling between branches, on forces from r²SCAN+U", "program": "The DFT code, phono3py 4.13 and FourPhonon 1.3, with our own scripts for the force constants", "known_error": "In our test of r²SCAN near 300 K on 44 crystals that are bonded in three dimensions, it lay typically 13% above single crystals' measured values and 50% above polycrystals', and one in ten was off by a factor of 2. None of those was a metal or a magnet, or held hydrogen."}, "notes": ["The crystal is taken as perfectly ordered, and any mixing of its elements on one kind of site, as in a solid solution, would usually lower the conductivity, and greatly if their masses differ widely.", "The conductivity is a mean over directions, for the perfect lattice as it is at 0 K, whether or not that survives to this temperature.", "The force constants were fitted to the forces in 46 randomly displaced supercells, with Born charges found by perturbation theory with PBEsol+U, on the crystal as relaxed in that, with a U of 4.38 eV on Mo.", "The forces are those of the ferromagnetic state that was calculated, at 0 K. Heat that the spins carry is left out, and so is their scattering of phonons. That scattering would lower the lattice's part, above all where the spins are disordered. In our test at 300 K, MnF₂, MnO and MnTe, and NiO and Fe₂O₃ with a U, came out at 0.7 to 1.4 times their measured conductivities, but Cr₂O₃ at 3.4 times.", "The strongest bonds set the cubic forces' share, which says little of a loosely held atom.", "The carriers' medians are weighted by the heat that each mode carries, and that of the free path needn't be the product of the other two. These medians follow whichever modes still carry the heat, so more scattering can raise them.", "Branches are counted from the lowest at each wavevector.", "The phonons' mesh has 175 wavevectors, and a listed mode's share of the heat is that of all its equivalent wavevectors together. The modes nearest Γ also stand for the longer waves that the mesh misses, so their shares, and those of the lowest frequencies, depend on the mesh.", "Tunnelling between branches is in the conductivity, and is left out of the shares of the heat and of the medians.", "The heat capacity and the diffusivity too are the vibrations' alone.", "Wavevectors q are in the reciprocal axes of the conventional cell.", "The remaining notes are on the crystal's structure and ground state.", "The gap in r²SCAN+U may be too narrow, but a U on Mo or W can also open a gap in a crystal that is really a metal.", "r²SCAN+U can choose the wrong magnetic order, or give one to a crystal that really has none."], "caution": "The crystal's structure or ground state is in some doubt; see the notes after the results.", "structure": {"cell": {"a": 9.566, "b": 6.512, "c": 5.84}, "sites": [["Y", "8d", 0.1735, 0.001, 0.0286], ["Mo", "4c", 0.4994, 0.25, 0.9444], ["O", "4c", 0.0037, 0.25, 0.9309], ["O", "4c", 0.1832, 0.25, 0.3392], ["O", "4c", 0.2918, 0.25, 0.8188], ["O", "8d", 0.0901, 0.5306, 0.6562]], "relaxed_in": "r²SCAN+U (U = 2.7 eV on Mo)", "starting_structure": "a calculated one from the Alexandria database"}, "values": {"conductivity_W_per_m_K": 8.3, "conductivity_by_axis_W_per_m_K": {"a": 7.2, "b": 10, "c": 7.5}, "isotopically_pure_conductivity_W_per_m_K": 8.3, "conductivity_in_100_nm_grains_W_per_m_K": 5.3, "conductivity_by_axis_within_one_100_nm_grain_W_per_m_K": {"a": 4.4, "b": 6.7, "c": 4.8}, "frequency_below_which_heat_is_carried_in_100_nm_grains_cm-1": {"50%": 97, "90%": 226}, "percent_of_heat_by_the_lowest_three_branches_in_100_nm_grains": 50, "lattice_thermal_diffusivity_mm2_per_s": 2.9, "isochoric_heat_capacity_MJ_per_m3_K": 2.84, "heat_carriers": {"median_free_path_nm": 48, "median_speed_km_per_s": 3.8, "median_lifetime_ps": 12, "percent_of_heat_capacity_that_carries_half_the_heat": 0.58}, "frequency_below_which_heat_is_carried_cm-1": {"50%": 81, "90%": 186}, "percent_of_heat_by_frequency_cm-1": {"0 to 50": 22, "50 to 100": 45, "100 to 150": 15, "150 to 200": 9, "200 to 250": 3, "250 to 300": 2, "over 300": 4}, "percent_of_heat_by_branch": {"1": 22, "2": 24, "3": 19, "4": 5, "5": 2, "6": 2, "7 to 96": 25}, "modes_that_carry_the_most_heat": [{"branch": 3, "at": "q = (0, 1/5, 0)", "equivalent_wavevectors": 2, "frequency_cm-1": 82, "speed_km_per_s": 7.8, "lifetime_ps": 21, "percent_of_heat": 5.0}, {"branch": 3, "at": "q = (1/5, 0, 0)", "equivalent_wavevectors": 2, "frequency_cm-1": 48, "speed_km_per_s": 6.5, "lifetime_ps": 38, "percent_of_heat": 3.8}, {"branch": 2, "at": "q = (1/5, 1/5, 1/7)", "equivalent_wavevectors": 8, "frequency_cm-1": 61, "speed_km_per_s": 3.9, "lifetime_ps": 23, "percent_of_heat": 3.4}, {"branch": 3, "at": "q = (1/5, 1/5, 0)", "equivalent_wavevectors": 4, "frequency_cm-1": 92, "speed_km_per_s": 6.7, "lifetime_ps": 12, "percent_of_heat": 3.2}, {"branch": 2, "at": "q = (1/5, 1/5, 0)", "equivalent_wavevectors": 4, "frequency_cm-1": 51, "speed_km_per_s": 3.9, "lifetime_ps": 32, "percent_of_heat": 2.9}, {"branch": 3, "at": "q = (1/5, 0, 1/7)", "equivalent_wavevectors": 4, "frequency_cm-1": 72, "speed_km_per_s": 5.9, "lifetime_ps": 17, "percent_of_heat": 2.9}, {"branch": 1, "at": "q = (1/5, 0, 0)", "equivalent_wavevectors": 2, "frequency_cm-1": 27, "speed_km_per_s": 3.8, "lifetime_ps": 83, "percent_of_heat": 2.8}, {"branch": 1, "at": "q = (0, 0, 1/7)", "equivalent_wavevectors": 2, "frequency_cm-1": 32, "speed_km_per_s": 3.8, "lifetime_ps": 63, "percent_of_heat": 2.7}], "heat_capacity_weighted_anharmonic_linewidth_percent_of_frequency": 1.6, "cubic_forces_at_classical_thermal_displacements_percent_of_harmonic": 12, "four_phonon_percent_of_heat_carrying_phonons_scattering": 3, "tunnelling_percent_of_conductivity": 7}, "ground_state": {"method": "r²SCAN+U", "program": "dft", "energy_above_hull_meV_per_atom": 33, "magnetic_order": "ferromagnetic", "kind_of_order_is_decided_in_this_method": false}, "notes_on_the_results": {"notes": ["The conductivity would be 3% higher without four-phonon scattering, and unchanged in the relaxation-time approximation.", "Our own correction for the longest sound waves, which phono3py's mesh samples poorly, gives 17% of the conductivity.", "The grains' walls are taken to scatter every phonon. The conductivity in grains includes 0.59 W/(m K) of tunnelling, which was calculated again with the walls' scattering added to the modes' widths. The values by axis within one grain include tunnelling.", "Tunnelling isn't calculated again for the mean values without four-phonon scattering and with one isotope of each element, but is held at 0.59 W/(m K).", "By the fitted force constants, the lowest optical mode at Γ is 91 cm⁻¹, with 94% of its kinetic energy on Y; and the lowest mode of the waves that double the cell, at q = (1/2, 0, 0), is 64 cm⁻¹, moving the atoms mostly along c, with 59% of its kinetic energy on Y, 22% on Mo and 19% on O. A mode can be low because its atoms are heavy, so these shares needn't show which atom is held most loosely.", "A separate calculation of its harmonic spectrum, by frozen waves, found no imaginary mode at its own wavevectors.", "The remaining notes are on the crystal's structure and ground state.", "The magnetic order is undecided, since the lowest states are too close to rank with confidence.", "The gap depends on the order: in r²SCAN+U and on the same k-points, another state, with opposed spins and no net moment, has a gap that is 0.46 eV wider.", "A U works against bonds between atoms of Mo or W, and favours moments in their place. In this crystal, atoms of Mo or W have moments, and their polyhedra share edges or faces. Not all such neighbours really bond. But if these do, their moments, their couplings and the gap may be false, and a form with shorter bonds may be more stable. An oxide may also seem much more stable than it is: of 36 with such moments, the U lowered the energy above the hull in 28, and by over 100 meV per atom in 11."]}, "run_times": {"this_property": ["Drawing of randomly displaced supercells: 2 s on 4 vCPUs (AMD EPYC).", "r²SCAN+U single point, 50 runs (spin-polarised): from 20 s (96 atoms, 4 k-points) to 2.4 min (160 atoms, 6 k-points) on 16 vCPUs, summing to 51 min.", "PBEsol+U single point, 2 runs (32 atoms, 24 k-points, spin-polarised): 17 to 19 s each on 4 vCPUs (AMD EPYC).", "PBEsol+U single point (32 atoms, 120 k-points, spin-polarised): 19 s on 16 vCPUs (AMD EPYC).", "PBEsol+U search for the lowest filling of the orbitals (32 atoms, 8 k-points, spin-polarised, light settings): 29 s on 4 vCPUs (AMD EPYC).", "PBEsol+U relaxation (32 atoms, 24 k-points, spin-polarised, 6 steps): 19 s on 16 vCPUs (AMD EPYC).", "PBEsol+U single point with band energies, 2 runs (32 atoms, 120 k-points, spin-polarised): 15 s (bands at 11 k-points) and 42 s (bands at 67 k-points) on 16 vCPUs (AMD EPYC).", "PBEsol+U DFPT permittivity and Born charges with their ground state (32 atoms, 54 k-points, further k-points of its own for the field's response, spin-polarised): 82 s on 16 vCPUs (AMD EPYC).", "phono3py and FourPhonon, phonon Boltzmann transport with three-phonon scattering and randomly sampled four-phonon processes, after a fit of force constants to given forces (32 atoms, 175 three-phonon q-points): 7.0 min on 16 vCPUs (AMD EPYC).", "Together these used 16 vCPU-hours."]}}